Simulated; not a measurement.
{"fragment": "HCOO", "formula": "CHO2", "covered_by": "(Cp)*, 2 in the cell, or 1.3 a nm²", "abbreviations": {"Cp": "cyclopentadienyl, C5H5"}, "face": "Rh(111)", "about": "Part of a network of reactions for the thermal atomic layer deposition of Rh on itself. The slab was cut from the crystal at rev-vdW-DF2's lattice (a = 3.811 Å), and is 6.6 Å thick, with its lowest 50% of atoms held. In rev-vdW-DF2's tests of this slab with Cl, CO and an adatom, a finer k-mesh than the energies' moved an energy of adsorption by up to 0.01 eV (0.6%), a wider cell (where the site was the same) by 0.04 eV (2.1%), and more held layers by 0.06 eV (3.0%), where the percentages are of those energies' mean size. The clean slab has no moment in rev-vdW-DF2, but r²SCAN+rVV10 has a magnetic state that is 3 meV an atom lower, which isn't used.", "method": "Plane-wave PAW DFT in our DFT code. rev-vdW-DF2 made the structures and vibrations, from starts that learned potentials proposed, and r²SCAN+rVV10, optB88-vdW and RPBE are single points on those structures. optB88-vdW is close kin to rev-vdW-DF2, so their agreement shows little. RPBE has no dispersion, so it binds large fragments too weakly, to the slab and to each other. A star marks what is adsorbed. Energies are electronic, with no zero-point energy unless they say so. PET-MAD ran with D3 dispersion. The slab is Rh100, with its lowest 50 atoms held, in a cell of 1.57 nm² by 22.5 Å, with a dipole correction. Its k-mesh is 2×2 shifted for structures and 3×3 for energies, which are extrapolated from a Gaussian smearing of 0.2 eV. Each energy had a search for lower electronic states. rev-vdW-DF2's also tested for a magnet, and the other methods have spin only where it found one. In a bond or a structure the slab's atoms are marked (s) and the layer's (l), and z is from the slab's highest atom under the layer alone. Atoms count as bonded within 1.22 times the sum of their covalent radii plus 0.1 Å, and hollows of different stacking aren't told apart. Wavenumbers are with the slab held still, so by the reduced mass the stretch of a bond to one of its atoms is too low, by up to about half where that atom is much the lighter. The layer is held still too, so the stretch of a heavy atom's bond to one of its light atoms can be several times too low. The layer's copies are spectators, and whatever the equation names is added to them. Every structure has that same count, which stay whole on the slab but are arranged anew, and its energy is taken against the layer alone, as its own search arranged it, which needn't be the lowest way. What is added can squeeze the spectators into the rest of a small cell, which can cost more than on a wide face at this coverage. Only a metal atom that is added, bare or in a complex, may bond to spectators, and not if one of its ligands is their like. Any other bond to one counts as another species, and so as another step. Whether such a layer would form, or last at a process's temperature, isn't tested here.", "the_layer_alone_in_rev-vdW-DF2": {"copies_by_their_bonds": {"C to 1 Rh (×5)": 2}}, "known_errors": ["Against 9 binding energies of H, O and small molecules on Ru, Rh and Ir, derived from measurements, the mean absolute error was 0.33 eV (29% of the mean size) in rev-vdW-DF2, 0.49 (43%) in r²SCAN+rVV10, 0.33 (29%) in optB88-vdW and 0.29 (25%) in RPBE. In rev-vdW-DF2, all of them were too strong. RPBE's error is mostly that of NH₃ and two alkanes, which it binds too weakly or not at all. In rev-vdW-DF2, 7 differences between them of over 0.2 eV (0.61 on average) were 25% off, and 100% had the right sign. So rev-vdW-DF2 missed our pass mark (0.2 eV and 25%, with differences under 50% off and 85% right in sign). Trends between faces are barely tested. No measured case had a halogen, a precursor or a large ligand, or was on Mo or a compound.", "That check is of clean faces. Among spectators only two values were checked, water's binding among O on Ru and CO's barrier to burning among O on Rh (with 0.44 of a layer, against the measured 0.5), and the mean absolute error was 0.18 eV (20% of the mean size) in rev-vdW-DF2, 0.33 (37%) in r²SCAN+rVV10, 0.18 (21%) in optB88-vdW and 0.27 (30%) in RPBE. These are too few for a pass.", "A lower arrangement may exist. A fragment that is no step's reactant has seldom had such a start.", "Of 161 random states and tops on covered faces, a search twice as long from another seed found one lower by over 0.1 eV for 29 (18%), by 1.12 eV at most, and only a higher one for 25. It found one for 1 of the 2 that had none.", "In 14 random cases with no spin in the narrower cells, VASP's r²SCAN+rVV10 gave the saddles' heights over their two ends within 0.008 eV of this program's on average (1.0% of their mean size), and 0.04 eV at worst."], "search": "The learned potential PET-MAD relaxed 69 starts, and then 32 changes to the lowest. Some were set aside, as it bonded to a spectator (2 starts). Another learned potential relaxed the lowest again. DFT relaxed 4 of the proposed structures.", "reaction": "2 H2O(g) + CH4(g) → HCOO* + 3.5 H2(g)", "its_energy_eV": {"covered": {"rev-vdW-DF2": 1.01, "r²SCAN+rVV10": 1.05, "optB88-vdW": 0.84, "RPBE": 1.98, "range": "1.14 eV, 93% of their mean size (0.21 eV without RPBE)", "signs": "agree"}, "clean": {"rev-vdW-DF2": 1.13, "r²SCAN+rVV10": 1.17, "optB88-vdW": 0.98, "RPBE": 2.0}}, "rise_from_the_clean_face_eV": {"rev-vdW-DF2": -0.12, "r²SCAN+rVV10": -0.12, "optB88-vdW": -0.14, "RPBE": -0.02, "range": "0.12 eV, of values near zero (0.02 eV without RPBE)", "signs": "too near zero to tell"}, "in_rev-vdW-DF2": {"bonded": "O to 1 Rh (×2)", "bonded_on_the_clean_face": "O to 1 Rh (×2)", "bonds_to_the_slab_Å": {"O1–Rh(s)": [2.12], "O4–Rh(s)": [2.12]}, "own_bonds_Å": {"O1–C2": 1.27, "C2–H3": 1.11, "C2–O4": 1.26}, "bader_charge_e": -0.57, "bader_charges_e": {"O1": -1.11, "C2": 1.58, "H3": 0.06, "O4": -1.1}, "work_function_eV": {"the_layer_alone": 4.38, "with_it": 4.3}, "wavenumbers_cm-1": "90 123 133 287 314 322 746 957 1294 1324 1502 2911", "to_the_nearest_spectators_Å": ["O1–H(l) 2.46", "O4–H(l) 2.49"], "structure_Å": "O1 0.00 0.00 2.01; C2 -1.14 0.00 2.56; H3 -1.14 0.00 3.67; O4 -2.28 -0.02 2.01; Rh(s) 0.20 0.00 -0.10; Rh(s) -2.49 0.02 -0.09; H(l) 2.09 1.26 2.33; H(l) -3.84 -1.90 2.45"}, "notes": ["Some of the clean face's values are from a cell of another width."], "run_times": ["a search for a fragment's layers with the learned potential PET-MAD (160 atoms): 1,438 s on 16 vCPUs (AMD EPYC).", "anneals by molecular dynamics, and relaxations with a learned potential, and not DFT (120 atoms): 133 s on one shared H100.", "relaxations with a learned potential, and not DFT, 2 runs (120 to 124 atoms): 1 s each on one shared H100.", "rev-vdW-DF2 relaxation of a slab in our DFT code, 8 runs (120 to 124 atoms): 124 to 562 s each on 16 vCPUs (AMD EPYC, Intel Xeon).", "rev-vdW-DF2 single point on a slab in our DFT code, with a search for lower electronic states, 4 runs (120 to 124 atoms): 63 to 3,073 s each on 16 vCPUs (AMD EPYC, Intel Xeon).", "a search for a fragment's poses with the learned potential PET-MAD (104 atoms): 677 s on 16 vCPUs (AMD EPYC).", "a search for a fragment's poses among spectators with the learned potential PET-MAD (124 atoms): 292 s on 16 vCPUs (Intel Xeon).", "r²SCAN+rVV10 single point on a slab in our DFT code, with a search for lower electronic states, 2 runs (120 to 124 atoms): 413 to 813 s each on 16 vCPUs (AMD EPYC, Intel Xeon).", "optB88-vdW single point on a slab in our DFT code, with a search for lower electronic states, 2 runs (120 to 124 atoms): 95 to 145 s each on 16 vCPUs (AMD EPYC).", "RPBE single point on a slab in our DFT code, with a search for lower electronic states, 2 runs (120 to 124 atoms): 152 to 408 s each on 16 vCPUs (Intel Xeon).", "rev-vdW-DF2 force constants of an adsorbate by finite differences in our DFT code (124 atoms): 1,027 s on 16 vCPUs (Intel Xeon)."]}